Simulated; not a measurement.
{"formula": "Rb2TaOF5", "space_group": "I4mm", "property": "effective masses", "method": {"name": "r²SCAN without spin–orbit coupling or phonons, as the bare bands' conductivity masses, averaged over each edge's carriers at 300 K", "program": "The DFT code and BoltzTraP2 26.3.1"}, "notes": ["A carrier's mass is the harmonic mean over directions.", "The distance to the next band is the least at one k-point, among the states within 0.1 eV of the edge.", "A density-of-states mass gives the effective density of states at 300 K, and can lie under the conductivity mass where a band isn't parabolic.", "Spin–orbit coupling on its heavy atoms can change the masses markedly.", "Values are capped at 50 mₑ. A heavier mass is only rough, and the interpolation's noise can make it far too light.", "Coordinates of k are in the reciprocal axes of the conventional cell.", "The remaining notes are on the crystal's structure and ground state.", "In a wide-gap oxide of Ti, V, Nb, Ta, Mo or W, the gap in r²SCAN is typically 0 to 15% below the measured edge of absorption, by our tests."], "caution": "Some of these results are doubtful; see the notes after them.", "structure": {"cell": {"a": 5.955, "c": 9.589}, "sites": [["Rb", "4b", 0, 0.5, 0], ["Ta", "2a", 0, 0, 0.251], ["O", "2a", 0, 0, 0.4364], ["F", "2a", 0, 0, 0.033], ["F", "8c", 0.2291, 0.2291, 0.2272]], "relaxed_in": "r²SCAN", "starting_structure": "a calculated one from the Alexandria database"}, "values": {"electron_mass_mₑ": 18, "electron_masses_by_direction_mₑ": {"in the ab plane": 13, "along c": "over 50"}, "electron_density_of_states_mass_mₑ": 13, "effective_density_of_conduction_states_at_300_K_per_cm3": 1.2e+21, "conduction_bottom_at": "Γ", "distance_to_the_next_conduction_band_eV": 0.84, "hole_mass_mₑ": 39, "hole_masses_by_direction_mₑ": {"in the ab plane": 31, "along c": "over 50"}, "hole_density_of_states_mass_mₑ": 41, "effective_density_of_valence_states_at_300_K_per_cm3": 6.7e+21, "valence_top_at": "near k = (0.18, 0.18, 0)", "distance_to_the_next_valence_band_eV": 0.0}, "ground_state": {"method": "r²SCAN", "program": "dft", "energy_above_hull_meV_per_atom": 46, "magnetic_order": "none"}, "notes_on_the_results": {"notes": ["Electrons, whose edge lies at Γ: 12.7 mₑ in the ab plane and 100 along c, with a harmonic mean of 17.9. Their density-of-states mass, with all bands and valleys, is 13.1 mₑ. At the edge's own wavevector, the next band lies 1.00 eV higher. Among the states within 0.1 eV of the edge, that vertical distance falls to about 0.84 eV.", "Holes, whose edge lies at a point near k = (0.18, 0.18, 0): 30.7 mₑ in the ab plane and 80 along c, with a harmonic mean of 38.7. Their density-of-states mass, with all bands and valleys, is 41.4 mₑ. At the edge's own wavevector, the next band lies 0.04 eV lower. Among the states within 0.1 eV of the edge, that vertical distance falls to zero.", "HSE06 puts the valence top at Γ, so the holes' masses may differ from these."], "on_the_method": {"known_error": "We have no test on bands as narrow as its electrons' and holes', whose masses depend strongly on the functional, and whose real carriers often hop as small polarons."}}, "run_times": {"this_property": ["r²SCAN single point with band energies, 2 runs (9 atoms, 75 k-points): 8 s (bands at 1 k-point) and 17 s (bands at 40 k-points) on 4 vCPUs (Intel Xeon).", "r²SCAN single point with band energies, 3 runs (9 atoms, 75 k-points): from 12 s (bands at 162 k-points) to 27 s (bands at 320 k-points) on 16 vCPUs (Intel Xeon), summing to 59 s.", "BoltzTraP2, band interpolation and Boltzmann transport (9 atoms, 4 bands, 166 irreducible k-points): 3 s on 4 vCPUs (AMD EPYC).", "Together these used 18 vCPU-minutes."]}}